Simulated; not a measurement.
{"formula": "ZnGe13Si17P", "space_group": "Pm", "property": "Bader charges", "method": {"name": "r²SCAN, with Bader's analysis of the density", "program": "our DFT code", "known_error": "In our tests on over 100 crystals, our DFT code's and VASP's mean charges of an element differed by 0.01 e in the median, and by about 0.3 e at most, in perchlorates, where our DFT code's match a calculation with all the electrons."}, "notes": ["Sites are numbered by element in the order of the structure's list, and are given only where an element's atoms differ by 0.05 e or more.", "A Bader charge is not an oxidation state: in a salt it's usually smaller, and in an alloy it also counts how the atoms share the space.", "Our own script averages the atoms' charges, and gives any maximum of the density on a bond between two like atoms of a non-metal or metalloid to those atoms.", "Electrons between the atoms, as in an electride, count as an atom's unless the density has a maximum there."], "values": {"mean_charges_e": {"Zn": 0.37, "Ge": -0.19, "Si": 0.18, "P": -1.0}, "charges_of_unlike_sites_e": {"Ge1": -0.27, "Ge2": -0.36, "Ge3": -0.21, "Ge4": -0.18, "Ge5": -0.09, "Ge6": -0.18, "Ge7": -0.09, "Ge8": -0.1, "Ge9": -0.09, "Ge10": -0.07, "Ge11": -0.27, "Ge12": -0.27, "Ge13": -0.27, "Si1": 0.08, "Si2": 0.26, "Si3": 0.17, "Si4": 0.26, "Si5": 0.27, "Si6": 0.26, "Si7": 0.02, "Si8": 0.1, "Si9": 0.13, "Si10": 0.1, "Si11": 0.1, "Si12": 0.55, "Si13": 0.08, "Si14": 0.08, "Si15": 0.27, "Si16": 0.26, "Si17": 0.1}, "mean_basin_volumes_Å3": {"Zn": 16.1, "Ge": 22.7, "Si": 19.9, "P": 25.2}}, "structure": {"cell": {"a": 5.54, "b": 3.914, "c": 31.138, "beta": 90.11}, "sites": [["Zn", "1a", -0.0094, 0, 0.0001], ["Ge", "1a", 0.0187, 0, 0.6235], ["Ge", "1a", 0.0247, 0, 0.8764], ["Ge", "1a", 0.0302, 0, 0.1223], ["Ge", "1a", 0.266, 0, 0.4358], ["Ge", "1a", 0.2691, 0, 0.6885], ["Ge", "1b", 0.5162, 0.5, 0.1855], ["Ge", "1b", 0.512, 0.5, 0.9387], ["Ge", "1b", 0.528, 0.5, 0.4356], ["Ge", "1b", 0.53, 0.5, 0.688], ["Ge", "1b", 0.7676, 0.5, 0.1209], ["Ge", "1b", 0.7751, 0.5, 0.2498], ["Ge", "1b", 0.7776, 0.5, 0.5007], ["Ge", "1b", 0.7805, 0.5, 0.753], ["Si", "1a", 0.0179, 0, 0.3722], ["Si", "1a", 0.0281, 0, 0.5001], ["Si", "1a", 0.027, 0, 0.2496], ["Si", "1a", 0.031, 0, 0.7527], ["Si", "1a", 0.2632, 0, 0.9407], ["Si", "1a", 0.2659, 0, 0.1872], ["Si", "1a", 0.2744, 0, 0.3116], ["Si", "1a", 0.2774, 0, 0.5615], ["Si", "1a", 0.2732, 0, 0.0591], ["Si", "1a", 0.2806, 0, 0.8138], ["Si", "1b", 0.5187, 0.5, 0.5626], ["Si", "1b", 0.51, 0.5, 0.0581], ["Si", "1b", 0.5178, 0.5, 0.3119], ["Si", "1b", 0.5222, 0.5, 0.8154], ["Si", "1b", 0.7684, 0.5, 0.6238], ["Si", "1b", 0.7733, 0.5, 0.8766], ["Si", "1b", 0.7753, 0.5, 0.3723], ["P", "1b", 0.7583, 0.5, 0.0006]], "relaxed_in": "r²SCAN", "starting_structure": "a calculated one from the Open Quantum Materials Database"}, "ground_state": {"method": "r²SCAN", "program": "our DFT code", "energy_above_hull_meV_per_atom": 41, "magnetic_order": "none"}, "notes_on_the_results": {"notes": ["The remaining notes are on the crystal's structure and ground state.", "The ground state's Fermi level lies about 0.4 eV below a gap of about 0.3 eV, with 1 hole between them for every 32 atoms."]}, "run_times": {"this_property": ["Our DFT code, r²SCAN single point with Bader charges (32 atoms, 140 k-points): 38 s on 16 vCPUs (AMD EPYC)."]}}